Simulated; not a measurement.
{"formula": "AgGa5Te8", "space_group": "C2", "property": "band gap under pressure", "method": {"name": "r²SCAN+rVV10, from cells of slightly less and more volume with the shape and atoms relaxed, at 0 K", "program": "dft", "known_error": "In our tests of r²SCAN on nine mostly stiff crystals without moments, the gap's dE/d ln V was on average 1.0 eV from the measured one and its dE/dP 7 meV per GPa, though a soft crystal's error per GPa can be many times that."}, "notes": ["The remaining notes are on the crystal's structure and ground state.", "The ground state's two gaps alone don't show whether spin–orbit coupling has inverted the bands.", "r²SCAN+rVV10 puts Cu's and Ag's filled d levels too high, so such a compound's gap is typically 0.6 to 1.1 eV too narrow, and can close.", "With spin–orbit coupling a gap in r²SCAN+rVV10 is usually too narrow, unless the bands are inverted, so it needn't be nearer the real one than the gap without."], "caution": "Some of these results are doubtful; see the notes after them.", "values": {"gap_slope_with_pressure_meV_per_GPa": 12.1, "gap_slope_with_log_volume_eV": -0.43, "least_direct_gap_slope_with_log_volume_eV": -0.43, "hydrostatic_bulk_modulus_GPa": 35.3}, "structure": {"cell": {"a": 8.497, "b": 11.877, "c": 8.516, "beta": 90.36}, "sites": [["Ag", "2a", 0, 0, 0], ["Ga", "2a", 0, 0.4835, 0], ["Ga", "2b", 0, 0.01, 0.5], ["Ga", "2b", 0, 0.4949, 0.5], ["Ga", "4c", 0.2358, 0.2465, 0.2515], ["Te", "4c", 0.0073, 0.6277, 0.2477], ["Te", "4c", 0.0265, 0.1368, 0.7435], ["Te", "4c", 0.2435, 0.8669, 0.4822], ["Te", "4c", 0.2477, 0.3569, 0.9876]], "relaxed_in": "r²SCAN+rVV10", "starting_structure": "a guess, made by putting other elements into another crystal's structure, and relaxing or resizing it with learned potentials"}, "ground_state": {"method": "r²SCAN+rVV10", "program": "dft", "energy_above_hull_meV_per_atom": 0, "band_gap_eV": 0.34, "band_gap_with_spin_orbit_eV": 0.18, "magnetic_order": "none"}, "notes_on_the_results": {"notes": ["With 1% less and more volume (steps of 0.01 in ln V), and the shape and atoms relaxed, the pressure changes by +0.36 and −0.35 GPa, which is a bulk modulus of 35.3 GPa. Each 1% of volume changes a by 0.36%, b by 0.27% and c by 0.36%, and the angles too.", "The r²SCAN+rVV10 gap changes by +4 meV when squeezed and by −5 meV when stretched, so dE/d ln V is −0.43 eV and dE/dP is 12.1 meV per GPa.", "The gap stays direct, so the least direct gap has nearly the same slope.", "A slope of under 1 eV in the volume is within the method's error, so even its sign is unsure.", "Spin–orbit coupling may invert the bands, and these values, which leave it out, could then be far off.", "The remaining notes are on the crystal's structure and ground state.", "An estimate puts this formula's other structure higher. It rests on a stored DFT result in the DFT code's r²SCAN, shifted by a fit to the scale of the DFT code's r²SCAN+rVV10. Only the shift depends on a structure that a learned potential relaxed."]}, "run_times": {"this_property": ["r²SCAN+rVV10 relaxation in a fixed cell, 9 runs (14 atoms, 5×5×5 k-mesh): from 31 s (1 step) to 2.2 min (4 steps) on 16 vCPUs (Intel Xeon), summing to 11 min.", "r²SCAN+rVV10 single point with band energies, 3 runs (14 atoms, 63 k-points, bands at 32 k-points): 21 to 35 s each on 16 vCPUs (Intel Xeon), summing to 81 s.", "Together these used 3.3 vCPU-hours."]}}